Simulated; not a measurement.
{"formula": "CaAgBr4", "space_group": "P2_1/c", "property": "refractive index and optical absorption", "method": {"name": "r²SCAN+rVV10 by independent particles, moved to HSE06's gap, without excitons, local fields, phonons or spin–orbit coupling", "program": "dft", "known_error": "We have no test on magnets, and in our tests on 54 other crystals with direct gaps over 1.2 eV, it missed the refractive index measured below the gap by 3% on average."}, "notes": ["The onsets share the error of HSE06's gap. We have no test on such magnets, and in our tests on 44 magnetic insulators of 3d metals HSE06 missed the measured gap by 0.7 eV on average.", "The remaining notes are on the crystal's structure and ground state.", "Without a U, the gap in r²SCAN+rVV10 of a compound with moments on an open d shell can be several times too narrow.", "r²SCAN+rVV10 can choose the wrong magnetic order, or give one to a crystal that really has none."], "caution": "Some of these results are doubtful; see the notes after them.", "values": {"refractive_index_at_long_wavelengths": 2.36, "electronic_permittivity": 5.59, "refractive_index_at_589_nm": 2.29, "refractive_index_at_589_nm_by_polarisation": {"along b": 1.97, "at 27° from a": 2.26, "at 39° from c": 2.62}, "birefringence_at_long_wavelengths": 0.28, "birefringence_at_589_nm": 0.651, "abbe_number": null, "onset_of_direct_absorption_at_1_per_μm_eV": 1.25, "onset_above_band_gap_eV": 0.06, "onset_of_direct_absorption_at_10_per_μm_eV": 1.28, "direct_absorption_at_589_nm_per_μm": 9.3, "efficiency_of_an_ideal_solar_cell_0.5_μm_thick_by_direct_absorption_percent": 29.0}, "structure": {"cell": {"a": 6.856, "b": 4.182, "c": 12.723, "beta": 102.39}, "sites": [["Ag", "2a", 0, 0, 0], ["Ca", "2d", 0.5, 0, 0.5], ["Br", "4e", 0.1069, 0.0809, 0.3719], ["Br", "4e", 0.3658, 0.4986, 0.626]], "relaxed_in": "r²SCAN+rVV10", "starting_structure": "a calculated one from the Alexandria database"}, "ground_state": {"method": "r²SCAN+rVV10", "program": "dft", "energy_above_hull_meV_per_atom": 33, "magnetic_order": "antiferromagnetic"}, "notes_on_the_results": {"notes": ["Every transition is moved up by 0.75 eV, which makes the least direct gap 1.25 eV, as in HSE06. The band gap in HSE06 is 1.19 eV, and without phonons nothing is absorbed between the two.", "The transition across r²SCAN+rVV10's least direct gap is weak: its Kane energy 2|p|²/m is 0.01 eV, as a mean over polarisations. No transition at that point up to 3.0 eV higher has a mean Kane energy of 1 eV. But absorption is strong just above that gap, so the transition across the least direct gap doesn't describe the edge.", "Up to 8 eV, the mean ε₂, smoothed by 0.1 eV, has peaks of 6.0 at 1.3 eV, 3.5 at 2.5 eV, 2.1 at 3.3 eV and 1.8 at 3.7 eV.", "Light of 589 nm lies above the direct gap, so the index there is the real part of a complex one, which we haven't tested and which can change fast with the wavelength. The mean index rises by 0.0568 from 656 to 486 nm, for an Abbe number of 22.7, which doesn't count, since the crystal absorbs at or near those wavelengths.", "Sunlight (AM1.5G) offers 40.3 mA/cm² above the band gap of 1.19 eV, of which a film 500 nm thick on a mirror, with no reflection at its front, absorbs 35.2 by direct transitions. With only the radiative loss of a perfect absorber with that gap, a film's efficiency would be 29.0%. That is as uncertain as the absorption near the edge.", "The shift exceeds the gap that it corrects, so the strength of the absorption near the edge is uncertain. Where that absorption is strong, the index is uncertain too, even at long wavelengths. In a magnet one shift for all transitions is crude, and those within an ion's own shell, which colour many such crystals, are missing. Local fields would lower the index and the absorption most for light polarised perpendicular to its layers. In our tests on four layered semiconductors, that index less the one within the layers was 0.2 to 0.6 too high, so a large birefringence may be half the real one, and a small one many times too small or of the wrong sign."]}, "run_times": {"this_property": ["HSE06 single point with band energies (24 atoms, 15 k-points, bands at 10 k-points, spin-polarised): 95 s on 32 vCPUs (Intel Xeon).", "r²SCAN+rVV10 single point with independent-particle optics (24 atoms, 60 k-points, 30-point k-mesh for the optics, 259 bands, k·p interpolation between the k-points, spin-polarised): 2.4 min on 16 vCPUs (Intel Xeon).", "r²SCAN+rVV10 single point with independent-particle optics (24 atoms, 60 k-points, 1 k-point for the optics, 51 empty bands, spin-polarised): 91 s on 16 vCPUs (Intel Xeon).", "Together these used 1.9 vCPU-hours."]}}